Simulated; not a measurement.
{"formula": "Bi12TiO20", "space_group": "I23", "property": "formation and cohesive energy", "units": {"formation energy": "eV per atom", "cohesive energy": "eV per atom"}, "notes": ["These energies are for 0 K, without zero-point motion, and without spin–orbit coupling unless their method names it.", "The starting structure is a calculated one from the Materials Project, with 33 atoms in the primitive cell.", "A method without structure_from relaxed the crystal itself. Its time sums all of its runs on this crystal, with any search of magnetic orders. A method with structure_from starts from that ground state, whose runs its time leaves out, and so does one with relaxed_again_from, which then relaxes the crystal by its own method. Runs on elements and free atoms, which many crystals share, are mostly left out too. Machines differ, so like runs' times can differ severalfold. K-points are counted before symmetry."], "calculated": {"the local density approximation": [{"method": "LDA", "program": "our DFT code", "notes": ["Its PAW files were made for PBE, and in tests two programs' LDA formation energies typically differed by 0.01 eV per atom, and by 0.02 in oxides."], "values": {"formation energy": -1.637}, "vCPU_hours": 0.52, "longest_run": "Our DFT code, LDA single point with band energies (33 atoms, 3×3×3 k-mesh, bands at 19 k-points): 68 s on 4 vCPUs (AMD EPYC)"}], "GGAs": [{"method": "BLYP", "program": "our DFT code", "values": {"formation energy": -1.389}, "vCPU_hours": 0.55, "longest_run": "Our DFT code, BLYP relaxation (33 atoms, 3×3×3 k-mesh, 15 steps): 2.9 min on 4 vCPUs (AMD EPYC)"}, {"method": "PBE", "program": "VASP 6.6.1", "values": {"formation energy": -1.363}}, {"method": "PBE", "program": "our DFT code", "values": {"formation energy": -1.367}, "vCPU_hours": 0.49, "longest_run": "Our DFT code, PBE relaxation (33 atoms, 3×3×3 k-mesh, 11 steps): 2.8 min on 4 vCPUs (AMD EPYC)"}, {"method": "PBEsol", "program": "our DFT code", "values": {"formation energy": -1.429}, "vCPU_hours": 0.68, "longest_run": "Our DFT code, PBEsol relaxation (33 atoms, 3×3×3 k-mesh, 10 steps): 2.8 min on 4 vCPUs (AMD EPYC)"}, {"method": "PBEsol", "program": "VASP 6.6.1", "values": {"formation energy": -1.427}}, {"method": "revPBE", "program": "our DFT code", "values": {"formation energy": -1.24}, "vCPU_hours": 0.65, "longest_run": "Our DFT code, revPBE relaxation (33 atoms, 3×3×3 k-mesh, 13 steps): 2.5 min on 4 vCPUs (AMD EPYC)"}, {"method": "RPBE", "program": "our DFT code", "values": {"formation energy": -1.236}, "vCPU_hours": 0.59, "longest_run": "Our DFT code, RPBE relaxation (33 atoms, 3×3×3 k-mesh, 12 steps): 4.0 min on 4 vCPUs (Intel Xeon)"}], "GGAs with dispersion forces": [{"method": "BEEF-vdW", "program": "VASP 6.6.1", "values": {"formation energy": -1.408}}, {"method": "optB86b-vdW", "program": "VASP 6.6.1", "values": {"formation energy": -1.516}}, {"method": "optB88-vdW", "program": "VASP 6.6.1", "values": {"formation energy": -1.564}}, {"method": "PBE+D3", "program": "our DFT code", "values": {"formation energy": -1.438}, "vCPU_hours": 0.61, "longest_run": "Our DFT code, PBE+D3 relaxation (33 atoms, 3×3×3 k-mesh, 7 steps): 2.3 min on 4 vCPUs (Intel Xeon)"}, {"method": "rev-vdW-DF2", "program": "VASP 6.6.1", "values": {"formation energy": -1.5}}, {"method": "revPBE+D3", "program": "our DFT code", "values": {"formation energy": -1.378}, "vCPU_hours": 0.59, "longest_run": "Our DFT code, revPBE+D3 relaxation (33 atoms, 3×3×3 k-mesh, 9 steps): 2.3 min on 4 vCPUs (AMD EPYC)"}, {"method": "rVV10", "program": "VASP 6.6.1", "values": {"formation energy": -1.544}}, {"method": "vdW-DF-cx", "program": "VASP 6.6.1", "values": {"formation energy": -1.466}}, {"method": "vdW-DF2", "program": "VASP 6.6.1", "values": {"formation energy": -1.58}}, {"method": "vdW-DF3-opt2", "program": "VASP 6.6.1", "values": {"formation energy": -1.531}}], "meta-GGAs": [{"method": "LAK", "program": "VASP 6.6.1", "values": {"formation energy": -1.5}, "notes_on_the_results": {"notes": ["Its formation energy is from rhombohedral Bi (space group R-3m), ω-Ti (space group P6/mmm, ferrimagnetic in LAK, unlike the real metal; LAK puts this form 16 meV per atom lower than hcp Ti) and O₂ molecules."]}}, {"method": "MS2", "program": "VASP 6.6.1", "values": {"formation energy": -1.387}}, {"method": "revTPSS", "program": "VASP 6.6.1", "notes": ["In our tests this functional took one or more elements, which it isn't run on, to energies that seem too low by over 0.1 eV per atom. A compound could do the same."], "values": {"formation energy": -1.412}}, {"method": "r²SCAN", "program": "our DFT code", "values": {"formation energy": -1.485, "cohesive energy": 4.18}, "vCPU_hours": 0.48, "H100_GPU_hours": 0.0011, "longest_run": "Our DFT code, r²SCAN relaxation (33 atoms, 3×3×3 k-mesh, 8 steps): 65 s on 4 vCPUs (AMD EPYC 9R45)"}, {"method": "r²SCAN", "program": "VASP 6.6.1", "values": {"formation energy": -1.485, "cohesive energy": 4.15}}, {"method": "r²SCAN", "program": "ABINIT 10.8.3", "notes": ["With this program's PAW files, the formation energies of some oxides, nitrides and fluorides lay 0.04 to 0.07 eV per atom from another program's in tests."], "values": {"formation energy": -1.475}}, {"method": "r²SCAN+D3", "program": "our DFT code", "values": {"formation energy": -1.523}, "vCPU_hours": 0.86, "longest_run": "Our DFT code, r²SCAN+D3 single point (33 atoms, 3×3×3 k-mesh, spin-polarised): 55 s on 4 vCPUs (AMD EPYC)"}, {"method": "r²SCAN+D4", "program": "our DFT code", "values": {"formation energy": -1.538}, "vCPU_hours": 0.82, "longest_run": "Our DFT code, r²SCAN+D4 relaxation (33 atoms, 3×3×3 k-mesh, 9 steps): 75 s on 16 vCPUs (AMD EPYC)"}, {"method": "r²SCAN+rVV10", "program": "our DFT code", "values": {"formation energy": -1.546, "cohesive energy": 4.35}, "vCPU_hours": 1.9, "longest_run": "Our DFT code, r²SCAN+rVV10 relaxation (33 atoms, 3×3×3 k-mesh, 9 steps): 4.1 min on 16 vCPUs (Intel Xeon)", "notes_on_the_results": {"notes": ["Its formation energy is from rhombohedral Bi (space group R-3m), ω-Ti (space group P6/mmm, lower in r²SCAN+rVV10 than its usual form) and O₂ molecules."]}}, {"method": "SCAN", "program": "VASP 6.6.1", "values": {"formation energy": -1.35}, "notes_on_the_results": {"notes": ["Its formation energy is from rhombohedral Bi (space group R-3m), ω-Ti (space group P6/mmm, ferrimagnetic in SCAN, unlike the real metal; SCAN puts this form 27 meV per atom lower than hcp Ti) and O₂ molecules."]}}, {"method": "r²SCAN+rVV10, corrected for spin–orbit coupling", "program": "our DFT code", "structure_from": "r²SCAN+rVV10", "spin_orbit_shift_from": {"formation energy": "r²SCAN+rVV10+SOC in our DFT code"}, "values": {"formation energy": -1.393}, "vCPU_hours": 0.62, "longest_run": "Our DFT code, r²SCAN+rVV10+SOC single point with band energies (33 atoms, 3×3×3 k-mesh, bands at 10 k-points): 2.3 min on 16 vCPUs (AMD EPYC)", "notes_on_the_results": {"notes": ["Its formation energy is from rhombohedral Bi (space group R-3m), ω-Ti (space group P6/mmm, lower in r²SCAN+rVV10 than its usual form) and O₂ molecules."]}}, {"method": "r²SCAN, corrected for spin–orbit coupling", "program": "our DFT code", "structure_from": "r²SCAN", "spin_orbit_shift_from": {"formation energy": "r²SCAN+SOC in our DFT code"}, "values": {"formation energy": -1.329}, "vCPU_hours": 0.49, "longest_run": "Our DFT code, r²SCAN+SOC single point with band energies (33 atoms, 3×3×3 k-mesh, bands at 10 k-points): 1.8 min on 16 vCPUs (AMD EPYC)"}], "hybrid functionals": [{"method": "B3LYP", "program": "our DFT code", "values": {"formation energy": -1.39}, "vCPU_hours": 2.9, "longest_run": "Our DFT code, B3LYP relaxation (33 atoms, 3×3×3 k-mesh, 7 steps): 5.8 min on 16 vCPUs (Intel Xeon)"}, {"method": "HSE06", "program": "our DFT code", "values": {"formation energy": -1.31}, "vCPU_hours": 4.7, "longest_run": "Our DFT code, HSE06 relaxation (33 atoms, 3×3×3 k-mesh, 8 steps): 12 min on 16 vCPUs (AMD EPYC)", "notes_on_the_results": {"notes": ["Its formation energy is from rhombohedral Bi (space group R-3m), ω-Ti (space group P6/mmm, ferrimagnetic in the lowest state that our search found in HSE06, unlike the real metal; HSE06 puts this form 38 meV per atom lower than hcp Ti) and O₂ molecules."]}}, {"method": "HSE06", "program": "VASP 6.6.1", "values": {"formation energy": -1.315}, "notes_on_the_results": {"notes": ["Its formation energy is from rhombohedral Bi (space group R-3m), ω-Ti (space group P6/mmm, antiferromagnetic in the lowest state that our search found in HSE06, unlike the real metal; HSE06 puts this form 54 meV per atom lower than hcp Ti) and O₂ molecules."]}}, {"method": "HSE06+D3", "program": "our DFT code", "values": {"formation energy": -1.372}, "vCPU_hours": 6.3, "longest_run": "Our DFT code, HSE06+D3 relaxation (33 atoms, 3×3×3 k-mesh, 7 steps): 11 min on 16 vCPUs (AMD EPYC)", "notes_on_the_results": {"notes": ["Its formation energy is from rhombohedral Bi (space group R-3m), ω-Ti (space group P6/mmm, ferrimagnetic in the lowest state that our search found in HSE06+D3, unlike the real metal; HSE06+D3 puts this form 37 meV per atom lower than hcp Ti) and O₂ molecules."]}}, {"method": "HSEsol", "program": "our DFT code", "values": {"formation energy": -1.37}, "vCPU_hours": 5.0, "longest_run": "Our DFT code, HSEsol relaxation (33 atoms, 3×3×3 k-mesh, 7 steps): 15 min on 16 vCPUs (AMD EPYC)", "notes_on_the_results": {"notes": ["Its formation energy is from rhombohedral Bi (space group R-3m), ω-Ti (space group P6/mmm, ferrimagnetic in the lowest state that our search found in HSEsol, unlike the real metal; HSEsol puts this form 27 meV per atom lower than hcp Ti) and O₂ molecules."]}}, {"method": "PBE0", "program": "our DFT code", "values": {"formation energy": -1.33}, "vCPU_hours": 3.6, "longest_run": "Our DFT code, PBE0 relaxation (33 atoms, 3×3×3 k-mesh, 6 steps): 6.3 min on 16 vCPUs (Intel Xeon)"}, {"method": "HSE06, corrected for spin–orbit coupling", "program": "our DFT code", "structure_from": "HSE06", "spin_orbit_shift_from": {"formation energy": "r²SCAN+SOC in our DFT code"}, "values": {"formation energy": -1.155}, "vCPU_hours": 4.0, "longest_run": "Our DFT code, HSE06+SOC single point with band energies (33 atoms, 2×2×2 k-mesh, bands at 2 k-points): 6.5 min on 32 vCPUs (Intel Xeon)", "notes_on_the_results": {"notes": ["Its formation energy is from rhombohedral Bi (space group R-3m), ω-Ti (space group P6/mmm, ferrimagnetic in the lowest state that our search found in HSE06, unlike the real metal; HSE06 puts this form 38 meV per atom lower than hcp Ti) and O₂ molecules."]}}]}, "without_a_value": [{"methods": ["AM05 in VASP"], "why": "It ran, and gave no value of this that we count. Its report says: Elemental O couldn't be calculated in AM05, so there is no formation energy."}, {"methods": ["r²SCAN-L in VASP"], "why": "Our set-up doesn't run it."}, {"methods": ["OFR2 in VASP"], "why": "Our set-up doesn't run it."}], "notes_on_the_results": {"notes_on_several_methods": [{"methods": ["r²SCAN", "r²SCAN, corrected for spin–orbit coupling"], "note": "Its formation energy is from rhombohedral Bi (space group R-3m), ω-Ti (space group P6/mmm, lower in r²SCAN than its usual form) and O₂ molecules."}]}}